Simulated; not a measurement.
{"formula": "Zr5Sn2C3", "space_group": "R-3m", "property": "band gap", "method": {"name": "HSE06, without phonons or spin–orbit coupling", "program": "dft", "known_error": "In our tests HSE06 closed several narrow gaps, of up to 0.3 eV, and an optical one of 0.75 eV. A zero can also be false where the real crystal has a lower symmetry."}, "structure": {"cell": {"a": 3.376, "c": 51.924}, "sites": [["Zr", "3a", 0, 0, 0], ["Zr", "6c", 0, 0, 0.1905], ["Zr", "6c", 0, 0, 0.2838], ["Sn", "6c", 0, 0, 0.0961], ["C", "3b", 0, 0, 0.5], ["C", "6c", 0, 0, 0.3603]], "relaxed_in": "r²SCAN", "starting_structure": "a calculated one, made by putting other elements into a structure from the Materials Project or the Crystallography Open Database and relaxing it with the learned potential PET-OMat"}, "values": {"band_gap_eV": 0.0, "band_gap_with_spin_orbit_eV": null}, "ground_state": {"method": "r²SCAN", "program": "dft", "energy_above_hull_meV_per_atom": 0, "band_gap_eV": 0.0, "band_gap_with_spin_orbit_eV": 0.0, "magnetic_order": "none"}, "notes_on_the_results": {"notes": ["HSE06 with spin–orbit coupling wasn't run, since so plain a metal would have no gap with it either."]}, "run_times": {"this_property": ["HSE06 single point with band energies (10 atoms, 100 k-points, bands at 6 k-points): 33 min on 16 vCPUs (AMD EPYC)."]}}